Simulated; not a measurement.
{"formula": "CsHf2(AsO4)3", "space_group": "R-3c", "property": "refractive index and optical absorption", "method": {"name": "r²SCAN by independent particles, moved to HSE06's gap, without excitons, local fields, phonons or spin–orbit coupling", "program": "dft", "known_error": "In our tests on 54 crystals with direct gaps over 1.2 eV, it missed the refractive index measured below the gap by 3% on average, while Abbe numbers were about a quarter too high, and absorption near the edge was often only half the measured."}, "notes": ["The onsets share the error of HSE06's gap. In our tests on 19 crystals other than halides to which it gave over 6 eV, HSE06 missed the measured gap, mostly an edge of absorption, by 0.65 eV on average, and was usually too narrow.", "The remaining notes are on the crystal's structure and ground state.", "The gap in r²SCAN is typically 20 to 30% too narrow, by our tests."], "values": {"refractive_index_at_long_wavelengths": 1.71, "electronic_permittivity": 2.92, "refractive_index_at_589_nm": 1.73, "refractive_index_at_589_nm_by_polarisation": {"across c": 1.72, "along c": 1.75}, "birefringence_at_long_wavelengths": 0.034, "birefringence_at_589_nm": 0.036, "abbe_number": 52, "onset_of_direct_absorption_at_1_per_μm_eV": 7.06, "onset_above_band_gap_eV": 0.57, "onset_of_direct_absorption_at_10_per_μm_eV": 7.25, "direct_absorption_at_589_nm_per_μm": 0, "efficiency_of_an_ideal_solar_cell_0.5_μm_thick_by_direct_absorption_percent": 0.0}, "structure": {"cell": {"a": 8.869, "c": 25.742}, "sites": [["Cs", "6b", 0, 0, 0], ["Hf", "12c", 0, 0, 0.1514], ["As", "18e", 0.2763, 0, 0.25], ["O", "36f", 0.0317, 0.1993, 0.8964], ["O", "36f", 0.0751, 0.2136, 0.1995]], "relaxed_in": "r²SCAN", "starting_structure": "a calculated one from the Materials Cloud three-dimensional crystals database, as copied in the data set Massive Atomic Diversity"}, "ground_state": {"method": "r²SCAN", "program": "dft", "energy_above_hull_meV_per_atom": 0, "magnetic_order": "none"}, "notes_on_the_results": {"notes": ["Every transition is moved up by 1.22 eV, which makes the least direct gap 6.48 eV, as in HSE06. That is also its band gap.", "The transition across r²SCAN's least direct gap, at Γ, is forbidden or nearly so: its Kane energy 2|p|²/m is under 0.01 eV. The first transition at that point whose mean Kane energy is 1 eV or more lies 0.74 eV higher.", "Direct absorption that is under 1 per μm, but can still matter in a thick piece, begins at the least direct gap of 6.48 eV.", "The polarisations' onsets lie close together: their spread, from where one reaches 1 per μm to where all do, is 0.01 eV.", "Up to 13 eV, the mean ε₂, smoothed by 0.1 eV, has peaks of 4.7 at 8.5 eV and 3.6 at 11.4 eV."]}, "run_times": {"this_property": ["HSE06 single point with band energies (36 atoms, 16 k-points, bands at 2 k-points): 63 s on 16 vCPUs (Intel Xeon Platinum 8488C).", "r²SCAN single point with independent-particle optics (36 atoms, 50 k-points, 317 bands, k·p interpolation between the k-points): 3.0 min on 4 vCPUs (AMD EPYC).", "r²SCAN single point with independent-particle optics (36 atoms, 50 k-points, 1 k-point for the optics, 93 empty bands): 25 s on 16 vCPUs (AMD EPYC).", "Together these used 36 vCPU-minutes."]}}